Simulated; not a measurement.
{"series": "Ions by the loss of X from P(O)X3, in the gas", "what_changes": "the ligand X", "about": "These values are gathered from the members' own records, and the series may have further members that aren't given here. A pair of members is compared in the methods that have both. The methods disagree on it if two put it in opposite orders, each by more than any stated margin, and it's otherwise too close to tell if one is within that margin. Signs are counted likewise. A percentage is null where the mean size is within the margin. Agreement between methods doesn't show that they're right.", "quantities": [{"quantity": "the threshold at 0 K of dissociative attachment, with the electron on what is lost, in eV", "methods_and_checks": ["A threshold is the least energy that an electron has to bring for the parts at rest, with no barrier or resonance calculated, and a negative one means that the step gives out energy. Single points in PySCF, in a triple-zeta basis with diffuse functions (quadruple zeta for CCSD(T)), on ωB97X-D3(BJ) structures, with a shared spin–orbit shift and, unless the value is vertical, zero-point energy. A member may never have been made. Each ion has the lowest form that any start reached. Other isomers weren't searched for, and may lie lower. Thresholds of attachment aren't checked against measurements."], "members": [{"member": "e⁻ + POF3 → POF2 + F⁻ (X = F)", "ωB97M-V": 2.72, "PBE0-D3(BJ)": 2.62, "r²SCAN-D4": 2.59, "B2GP-PLYP-D3(BJ)": 2.62, "CCSD(T)": 2.78}, {"member": "e⁻ + POCl3 → POCl2 + Cl⁻ (X = Cl)", "ωB97M-V": 0.12, "PBE0-D3(BJ)": 0.1, "r²SCAN-D4": -0.01, "B2GP-PLYP-D3(BJ)": 0.09, "CCSD(T)": 0.15}, {"member": "e⁻ + POBr3 → POBr2 + Br⁻ (X = Br)", "ωB97M-V": -0.47, "PBE0-D3(BJ)": -0.47, "r²SCAN-D4": -0.58, "B2GP-PLYP-D3(BJ)": -0.46, "CCSD(T)": -0.47}], "agreement": {"margin": 0.05, "all methods": {"on_each_member's_sign": {"agree": 2, "disagree": 0, "too_close_to_tell": 1}, "on_each_pair's_order": {"agree": 3, "disagree": 0}}, "PBE0-D3(BJ) against ωB97M-V": {"on_each_member's_sign": {"agree": 3, "disagree": 0}, "on_each_pair's_order": {"agree": 3, "disagree": 0}, "mean_difference": -0.04, "mean_absolute_difference_as_percent_of_the_mean_size": 3.6, "mean_absolute_difference_in_changes_between_members_as_percent_of_their_mean_size": 3.1}, "r²SCAN-D4 against ωB97M-V": {"on_each_member's_sign": {"agree": 2, "disagree": 0, "too_close_to_tell": 1}, "on_each_pair's_order": {"agree": 3, "disagree": 0}, "mean_difference": -0.123, "mean_absolute_difference_as_percent_of_the_mean_size": 11.2, "mean_absolute_difference_in_changes_between_members_as_percent_of_their_mean_size": 0.6}, "B2GP-PLYP-D3(BJ) against ωB97M-V": {"on_each_member's_sign": {"agree": 3, "disagree": 0}, "on_each_pair's_order": {"agree": 3, "disagree": 0}, "mean_difference": -0.04, "mean_absolute_difference_as_percent_of_the_mean_size": 4.2, "mean_absolute_difference_in_changes_between_members_as_percent_of_their_mean_size": 3.4}, "CCSD(T) against ωB97M-V": {"on_each_member's_sign": {"agree": 3, "disagree": 0}, "on_each_pair's_order": {"agree": 3, "disagree": 0}, "mean_difference": 0.03, "mean_absolute_difference_as_percent_of_the_mean_size": 2.7, "mean_absolute_difference_in_changes_between_members_as_percent_of_their_mean_size": 1.9}}}, {"quantity": "the threshold at 0 K of dissociative ionisation, in eV", "methods_and_checks": ["A threshold is the least energy that an electron has to bring for the parts at rest, with no barrier or resonance calculated, and a negative one means that the step gives out energy. Single points in PySCF, in a triple-zeta basis with diffuse functions (quadruple zeta for CCSD(T)), on ωB97X-D3(BJ) structures, with a shared spin–orbit shift and, unless the value is vertical, zero-point energy. A member may never have been made. Each ion has the lowest form that any start reached. Other isomers weren't searched for, and may lie lower. The check that follows covers only the members that are marked as within it. On 16 measured thresholds of dissociative ionisation (of halomethanes, three hydrides and three carbonyls), ωB97M-V is off by a mean of 0.25 eV (2.1%), which passes the limit of 3% that was set beforehand, as do its trends."], "members": [{"member": "e⁻ + POF3 → POF2⁺ + F + 2 e⁻ (X = F)", "ωB97M-V": 16.04, "PBE0-D3(BJ)": 16.01, "r²SCAN-D4": 16.03, "B2GP-PLYP-D3(BJ)": 16.0, "CCSD(T)": 16.11}, {"member": "e⁻ + POCl3 → POCl2⁺ + Cl + 2 e⁻ (X = Cl)", "ωB97M-V": 12.54, "PBE0-D3(BJ)": 12.6, "r²SCAN-D4": 12.54, "B2GP-PLYP-D3(BJ)": 12.45, "CCSD(T)": 12.51}, {"member": "e⁻ + POBr3 → POBr2⁺ + Br + 2 e⁻ (X = Br)", "ωB97M-V": 11.36, "PBE0-D3(BJ)": 11.5, "r²SCAN-D4": 11.46, "B2GP-PLYP-D3(BJ)": 11.37, "CCSD(T)": 11.37}], "agreement": {"margin": 0.05, "all methods": {"on_each_member's_sign": {"agree": 3, "disagree": 0}, "on_each_pair's_order": {"agree": 3, "disagree": 0}}, "PBE0-D3(BJ) against ωB97M-V": {"on_each_member's_sign": {"agree": 3, "disagree": 0}, "on_each_pair's_order": {"agree": 3, "disagree": 0}, "mean_difference": 0.0567, "mean_absolute_difference_as_percent_of_the_mean_size": 0.6, "mean_absolute_difference_in_changes_between_members_as_percent_of_their_mean_size": 3.6}, "r²SCAN-D4 against ωB97M-V": {"on_each_member's_sign": {"agree": 3, "disagree": 0}, "on_each_pair's_order": {"agree": 3, "disagree": 0}, "mean_difference": 0.03, "mean_absolute_difference_as_percent_of_the_mean_size": 0.3, "mean_absolute_difference_in_changes_between_members_as_percent_of_their_mean_size": 2.4}, "B2GP-PLYP-D3(BJ) against ωB97M-V": {"on_each_member's_sign": {"agree": 3, "disagree": 0}, "on_each_pair's_order": {"agree": 3, "disagree": 0}, "mean_difference": -0.04, "mean_absolute_difference_as_percent_of_the_mean_size": 0.4, "mean_absolute_difference_in_changes_between_members_as_percent_of_their_mean_size": 2.1}, "CCSD(T) against ωB97M-V": {"on_each_member's_sign": {"agree": 3, "disagree": 0}, "on_each_pair's_order": {"agree": 3, "disagree": 0}, "mean_difference": 0.0167, "mean_absolute_difference_as_percent_of_the_mean_size": 0.3, "mean_absolute_difference_in_changes_between_members_as_percent_of_their_mean_size": 2.1}}}, {"quantity": "the threshold at 0 K of dissociative attachment, with the electron on what remains, in eV", "methods_and_checks": ["A threshold is the least energy that an electron has to bring for the parts at rest, with no barrier or resonance calculated, and a negative one means that the step gives out energy. Single points in PySCF, in a triple-zeta basis with diffuse functions (quadruple zeta for CCSD(T)), on ωB97X-D3(BJ) structures, with a shared spin–orbit shift and, unless the value is vertical, zero-point energy. A member may never have been made. Each ion has the lowest form that any start reached. Other isomers weren't searched for, and may lie lower. Thresholds of attachment aren't checked against measurements."], "members": [{"member": "e⁻ + POF3 → POF2⁻ + F (X = F)", "ωB97M-V": 2.69, "PBE0-D3(BJ)": 2.73, "r²SCAN-D4": 2.87, "B2GP-PLYP-D3(BJ)": 2.76, "CCSD(T)": 2.84}, {"member": "e⁻ + POCl3 → POCl2⁻ + Cl (X = Cl)", "ωB97M-V": -0.01, "PBE0-D3(BJ)": 0.12, "r²SCAN-D4": 0.1, "B2GP-PLYP-D3(BJ)": -0.03, "CCSD(T)": 0.01}, {"member": "e⁻ + POBr3 → POBr2⁻ + Br (X = Br)", "ωB97M-V": -1.07, "PBE0-D3(BJ)": -0.83, "r²SCAN-D4": -0.86, "B2GP-PLYP-D3(BJ)": -0.97, "CCSD(T)": -1.01}], "agreement": {"margin": 0.05, "all methods": {"on_each_member's_sign": {"agree": 2, "disagree": 0, "too_close_to_tell": 1}, "on_each_pair's_order": {"agree": 3, "disagree": 0}}, "PBE0-D3(BJ) against ωB97M-V": {"on_each_member's_sign": {"agree": 2, "disagree": 0, "too_close_to_tell": 1}, "on_each_pair's_order": {"agree": 3, "disagree": 0}, "mean_difference": 0.137, "mean_absolute_difference_as_percent_of_the_mean_size": 10.9, "mean_absolute_difference_in_changes_between_members_as_percent_of_their_mean_size": 5.3}, "r²SCAN-D4 against ωB97M-V": {"on_each_member's_sign": {"agree": 2, "disagree": 0, "too_close_to_tell": 1}, "on_each_pair's_order": {"agree": 3, "disagree": 0}, "mean_difference": 0.167, "mean_absolute_difference_as_percent_of_the_mean_size": 13.3, "mean_absolute_difference_in_changes_between_members_as_percent_of_their_mean_size": 2.7}, "B2GP-PLYP-D3(BJ) against ωB97M-V": {"on_each_member's_sign": {"agree": 2, "disagree": 0, "too_close_to_tell": 1}, "on_each_pair's_order": {"agree": 3, "disagree": 0}, "mean_difference": 0.05, "mean_absolute_difference_as_percent_of_the_mean_size": 5.0, "mean_absolute_difference_in_changes_between_members_as_percent_of_their_mean_size": 3.2}, "CCSD(T) against ωB97M-V": {"on_each_member's_sign": {"agree": 2, "disagree": 0, "too_close_to_tell": 1}, "on_each_pair's_order": {"agree": 3, "disagree": 0}, "mean_difference": 0.0767, "mean_absolute_difference_as_percent_of_the_mean_size": 6.1, "mean_absolute_difference_in_changes_between_members_as_percent_of_their_mean_size": 3.5}}}]}